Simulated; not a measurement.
{"material": "amorphous Sn₆₉In₂₄Al₇ oxide", "nominal_atomic_percent": {"Al": 2.46, "In": 8.44, "O": 64.85, "Sn": 24.25}, "how_its_cells_were_made": "The learned potential PET-MAD-S 1.6 cooled 6 melts of about 100 atoms (starting temperature 3500 to 4100 K) at 78 to 240 K/ps, with its pressure corrected to DFT's, to 45% of their starting temperature, and then to 300 K in a few ps. VASP, in r²SCAN+rVV10 without spin, then relaxed each glass's atoms and volume at 0 K. Springs kept the hot anions from pairing. So fast a quench leaves more disorder than a real glass has, and the composition may really crystallise or unmix.", "cell": "Number 6 of 6. One cell's values scatter about the glass's.", "atoms_in_the_cell": {"Al": 3, "In": 9, "O": 66, "Sn": 24}, "structure": {"method": "A learned potential's quench, last relaxed in r²SCAN+rVV10 by our DFT code.", "cubic_cell_side_angstrom": 10.887, "positions_angstrom": {"Al": [[8.83, 6.36, 1.93], [9.43, 4.09, 8.35], [8.0, 9.13, 2.14]], "In": [[7.91, 1.21, 7.99], [7.64, 3.39, 10.85], [10.41, 9.54, 8.51], [6.14, 4.68, 7.68], [4.15, 2.0, 7.93], [2.6, 8.47, 3.57], [9.58, 1.23, 4.56], [3.19, 5.98, 1.54], [2.88, 8.04, 9.94]], "O": [[0.65, 1.76, 5.27], [10.21, 0.3, 9.8], [8.29, 10.76, 3.33], [8.01, 5.59, 3.39], [6.75, 10.3, 1.3], [6.5, 8.75, 9.69], [2.31, 7.84, 1.23], [9.2, 7.75, 9.11], [2.08, 4.74, 0.18], [9.62, 5.47, 7.32], [9.07, 7.95, 2.98], [4.65, 0.96, 0.42], [8.5, 7.69, 5.84], [2.19, 2.68, 8.64], [5.19, 0.16, 8.42], [7.08, 1.3, 9.86], [7.78, 3.87, 8.85], [2.7, 1.79, 1.72], [4.36, 8.85, 4.99], [0.43, 7.87, 7.33], [3.36, 8.58, 7.9], [7.69, 7.54, 1.09], [2.48, 3.54, 4.49], [5.26, 6.14, 3.62], [6.09, 8.47, 6.79], [4.3, 6.51, 6.08], [8.71, 1.82, 1.01], [2.43, 0.2, 3.97], [9.55, 9.66, 1.1], [1.92, 5.46, 6.02], [4.44, 3.41, 9.99], [8.17, 1.61, 5.99], [4.22, 4.32, 2.23], [4.08, 4.25, 7.58], [6.93, 5.6, 5.95], [4.3, 6.57, 10.62], [3.29, 0.53, 6.61], [5.36, 3.71, 4.59], [4.04, 9.51, 2.43], [1.23, 10.39, 0.77], [3.96, 9.67, 10.52], [6.65, 8.64, 3.58], [7.61, 2.72, 3.65], [10.77, 1.25, 2.77], [0.32, 2.43, 0.01], [10.61, 6.55, 4.66], [10.38, 10.23, 5.43], [0.82, 3.93, 2.59], [9.86, 2.44, 8.04], [8.45, 10.03, 7.86], [10.59, 4.78, 9.57], [6.72, 6.4, 8.75], [5.5, 1.14, 3.3], [0.69, 8.18, 9.99], [0.92, 0.06, 7.77], [6.47, 5.17, 0.8], [6.25, 2.82, 1.46], [6.04, 2.55, 7.12], [10.58, 6.48, 1.31], [2.08, 6.25, 8.66], [1.84, 8.79, 5.5], [9.99, 4.02, 4.95], [9.01, 4.63, 1.03], [5.83, 0.09, 5.62], [2.51, 6.22, 3.57], [0.62, 8.84, 3.11]], "Sn": [[0.83, 4.89, 4.4], [3.8, 5.03, 4.81], [0.52, 1.67, 8.96], [8.89, 5.65, 5.37], [5.9, 10.57, 10.29], [10.1, 8.49, 4.58], [1.63, 2.0, 3.45], [0.09, 4.37, 0.74], [7.28, 1.21, 2.23], [7.63, 8.18, 7.97], [3.13, 10.71, 1.14], [2.93, 4.52, 9.22], [6.36, 4.51, 2.86], [10.35, 0.67, 0.9], [6.03, 7.34, 5.09], [4.28, 2.82, 0.97], [5.38, 10.13, 3.8], [10.79, 6.6, 8.74], [6.32, 6.9, 10.66], [0.3, 8.42, 1.17], [6.37, 2.02, 5.16], [1.49, 10.85, 5.79], [2.36, 7.28, 6.74], [4.59, 9.87, 6.89]]}}, "density": {"method": "The volume that VASP's r²SCAN+rVV10 gave after the learned potential's quench.", "known_error": "It was 4% from the measured density (root mean square) in 45 oxide glasses and dense films.", "g_per_cm3": 6.46}, "thermal_conductivity": {"method": "Calculated by the harmonic theory of Allen and Feldman, in r²SCAN+rVV10 without spin, by our plane-wave PAW DFT code. That relaxed the cell's atoms again at its volume, to 0.003 eV/Å, and found its force constants by perturbation theory, at 500 eV and Γ. They were interpolated to 4×4×4 wavevectors, with the long-ranged forces of the Born charges. A mode's diffusivity sums its couplings to the others by the heat flux, and we gave that sum's delta function a Gaussian's standard deviation of 1.1 meV, which is four spacings of the lower half of the modes. The modes have Bose–Einstein statistics, and the structure is frozen at every temperature. Anharmonicity, the long free paths of sound waves, any electrons' heat and a film's interfaces are left out.", "known_error": "It usually reads low, and it failed its check on films. For about 55 bulk oxide glasses at room temperature, it gave a median 0.8 of the measured value, and 0.65 to 1.1 for eight in ten. About a quarter of those were measured as diffusivities, which we multiplied by our own heat capacities. For 19 oxide and nitride films the median was 0.8 too, but that range was 0.5 to 1.6, and it predicted the changes between one laboratory's films no better than assuming none. In–Zn and In–Ga–Zn oxides read 0.45 to 0.75, and no oxide of Hf or Zr could be checked. Other temperatures are nearly unchecked, and the cold values can be much lower still, as Si₃N₄'s was at 100 K.", "at_300_k_w_per_m_k": 0.837, "along_x_y_and_z_at_300_k_w_per_m_k": [0.848, 0.852, 0.812], "by_temperature_w_per_m_k": {"100 K": 0.444, "150 K": 0.597, "200 K": 0.706, "250 K": 0.783, "300 K": 0.837, "400 K": 0.905, "500 K": 0.942, "600 K": 0.964}}, "dielectric_response": {"method": "Perturbation theory in r²SCAN+rVV10 by our DFT code, on a shifted 2×2×2 mesh, with the ions' part from the harmonic modes at Γ. One soft mode can dominate that part in a cell.", "known_error": "These weren't themselves checked against measurements. In 356 oxide cells both constants were a median 2% above those of a method in VASP, whose static constant erred by about 25% against measured oxides. That one was 1.6 to 1.8 times too high for five of nine films with much La or Zr, and only 0.4 to 0.6 of the four highest measured constants, those of Nb₂O₅, SrTa₂O₆, LaLuO₃ and a bismuth borate.", "electronic_dielectric_constant": 4.24, "static_dielectric_constant": 15.5, "mean_born_charges_e": {"Al": 2.98, "In": 3.38, "O": -2.09, "Sn": 4.1}}, "notes_on_the_results": {"remarks": ["1 of the 6 melts showed Bragg peaks at first, and ended amorphous only when cooled again, faster."]}, "run_times": ["r²SCAN+rVV10 relaxation, perturbation theory with a field and Allen–Feldman sums in our DFT code (102 atoms): 665 s on 16 vCPUs (AMD EPYC)."]}